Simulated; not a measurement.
{"subject": "Segregation of Ni in place of Si to the coincidence interface of C54 TiSi2(001) with Si-terminated 3C-SiC(111)", "series": ["Guests in place of Si at the coincidence interface of C54 TiSi2(001) with Si-terminated 3C-SiC(111), in which the guest changes", "Ni in place of Si at the interfaces of TiSi2 (C54), in which the other material or the faces that meet changes"], "method": "Plane-wave PAW r²SCAN, at a cutoff of 480 eV, with no spin–orbit coupling, zero-point energy or entropy. The periodic cell has 119 sites and one guest for every 0.59 nm² of the interface, 8.2 Å from its images. Its size is fixed, and its second interface, whose atoms are held, is 14.9 Å away across the TiSi2. The learned potential PET-MAD proposed forms at the interface from 62 starts. r²SCAN relaxed 6 of those forms, mostly the likeliest to be lowest. The perfect crystal, in a cell of 96 sites, was searched likewise. Throughout, the perfect crystal included, the guest replaces one Si atom. It may prefer another sort of site, which isn't compared here. A guest beside a vacancy wasn't tried, and a large one may lie lower there. Nor was it tried on the sites of the SiC or inside that, where it may lie lower. Relaxations ran to 0.015 eV/Å, looser than the program's default, on 6 k-points with a Gaussian smearing of 0.25 eV. Each energy is a single point on 39 k-points, at a smearing of 0.15 eV, with a search for lower electronic states, extrapolated to no smearing. In those the program solves a few k-points and interpolates to the rest, which isn't its default, and the search's trials take a coarser mesh. The other cells' meshes are about as dense. The other methods are such single points on r²SCAN's lowest structures, scaled to their own volume of TiSi2: PBEsol (390 eV, lengths × 0.996) and RPBE (390 eV, lengths × 1.0114). Neighbours are an element's atoms up to 1.25 times as far as its nearest. A segregation energy is a form's energy less that of the guest's lowest form in the perfect crystal, so a negative one means that the interface binds it. Whether the guest would dissolve or precipitate isn't tested.", "known_errors": "In our tests on 6 cases at interfaces, twice the area moved the lowest segregation energy by 0.04 eV on average (8% of the mean size, and at most 0.11 eV), and the change in the work of separation by 0.07 eV on average (8% of the mean size, and at most 0.18 eV). Harder searches on other potentials found a form over 0.05 eV lower, in the bulk or at the interface, in none of 20 random cases, and on the faces in 4 of 20. None of those tests had a compound wire or SiO2. ", "lab_check": "Too few measurements could be compared to pass or fail our segregation energies at interfaces. Against the only one, a loosely measured enthalpy at Al's interface with Al₂O₃, r²SCAN bound the guest too weakly, by 57% of the measured size.", "clean_interface": {"method": "r²SCAN", "surface_cells_of_wire_and_partner": [3, 7], "angle_between_their_shortest_lattice_vectors_deg": 10.7, "wire_strain_percent": 0, "partner_principal_strains_percent": [1.6, 1.0], "wire_thickness_A": 14.9, "partner_thickness_A": 10.3, "wire_atoms_in_a_full_layer": 9, "wire_atoms_added_at_the_interface": 0, "wires_outer_layers": [{"atoms": 9, "spacing_from_the_partners_first_layer_A": 2.26}], "pairs_across_the_interface": {"Si-C": {"shortest_A": 3.11}, "Si-Si": {"shortest_A": 2.36, "within_2.66_A": {"pairs_per_nm2": 10.2, "mean_A": 2.51}}, "Ti-C": {"shortest_A": 2.49, "within_2.83_A": {"pairs_per_nm2": 3.4, "mean_A": 2.57}}, "Ti-Si": {"shortest_A": 2.61, "within_3.25_A": {"pairs_per_nm2": 15.3, "mean_A": 2.81}}}, "work_of_separation_J_m2": 2.83, "parted_face": "The faces keep the interface's own arrangement or number of atoms, so they aren't both perfect.", "work_of_adhesion_against_a_perfect_face_J_m2": 2.8, "work_of_parting_one_layer_within_the_wire_J_m2": 2.85, "found_by": "learned potentials' searches over translations and the number of the wire's formula units, with the lowest forms relaxed in r²SCAN. The orientation and termination were chosen, and the interface was kept sharp.", "antisites": "The clean interface already has Ti on a site of the crystal's Si (0.8 Å from the plane) and Si on a site of the crystal's Ti (1.4 Å from the plane). Sites here are named by their atoms in the clean cell. So a guest or vacancy in such an atom's place is really on the other sublattice, and its binding includes that antisite's removal, while the other element in its place restores the crystal's order."}, "in_the_perfect_crystal": [{"form": "in place of Si", "r²SCAN": {"site_without_the_guest": {"neighbours": "5 Si at a mean 2.66 Å and 5 Ti at a mean 2.67 Å", "Voronoi_volume_A3": 13.9}, "guest_to_neighbours_A": {"Si": [2.43, 2.43, 2.47, 2.64, 2.65], "Ti": [2.6, 2.6, 2.74, 2.75, 2.82]}, "guest_Voronoi_volume_A3": 13.2, "largest_move_of_the_host_A": 0.18, "guest_Bader_charge_e": -0.55, "guest_Hirshfeld_moment_muB": 0.0}, "PBEsol": {"guest_Hirshfeld_moment_muB": 0.0}, "RPBE": {"guest_Hirshfeld_moment_muB": 0.0}}], "at_the_interface": [{"form": "in place of Si, 1.4 Å from the plane (the roomiest site)", "such_places_per_nm2": 1.7, "r²SCAN": {"site_without_the_guest": {"neighbours": "6 Si at a mean 2.65 Å, 2 Ti at a mean 2.67 Å and 3 C at a mean 3.68 Å", "Voronoi_volume_A3": 15.4}, "guest_off_that_site_A": 0.34, "guest_to_neighbours_A": {"Si": [2.3, 2.39, 2.39, 2.5, 2.63, 2.77], "Ti": [2.56, 2.87]}, "guest_Voronoi_volume_A3": 14.0, "largest_move_of_the_host_A": 0.25, "guest_Bader_charge_e": -0.53, "guest_Hirshfeld_moment_muB": 0.0, "segregation_energy_eV": -2.4}, "PBEsol": {"guest_Hirshfeld_moment_muB": 0.0}, "RPBE": {"guest_Hirshfeld_moment_muB": 0.0}}, {"form": "in place of Si, 1.2 Å from the plane", "such_places_per_nm2": 1.7, "r²SCAN": {"site_without_the_guest": {"neighbours": "3 Ti at a mean 2.61 Å, 7 Si at a mean 2.77 Å and 3 C at a mean 3.50 Å", "Voronoi_volume_A3": 14.8}, "guest_off_that_site_A": 0.51, "guest_to_neighbours_A": {"Si": [2.28, 2.33, 2.47, 2.49, 2.52, 2.79], "Ti": [2.44, 2.71]}, "guest_Voronoi_volume_A3": 13.8, "largest_move_of_the_host_A": 0.24, "guest_Bader_charge_e": -0.61, "guest_Hirshfeld_moment_muB": 0.0, "segregation_energy_eV": -1.79}}, {"form": "in place of Si, 1.1 Å from the plane", "such_places_per_nm2": 1.7, "r²SCAN": {"site_without_the_guest": {"neighbours": "4 Si at a mean 2.54 Å, 3 Ti at a mean 2.62 Å and 3 C at a mean 3.47 Å", "Voronoi_volume_A3": 14.8}, "guest_off_that_site_A": 0.36, "guest_to_neighbours_A": {"Si": [2.26, 2.36, 2.46, 2.49, 2.61, 2.81], "Ti": [2.55, 2.56]}, "guest_Voronoi_volume_A3": 13.3, "largest_move_of_the_host_A": 0.33, "guest_Bader_charge_e": -0.63, "guest_Hirshfeld_moment_muB": 0.0, "segregation_energy_eV": -1.63}}, {"form": "in place of Si, 1.2 Å from the plane", "such_places_per_nm2": 1.7, "r²SCAN": {"site_without_the_guest": {"neighbours": "5 Si at a mean 2.68 Å, 4 Ti at a mean 2.62 Å and 2 C at a mean 3.43 Å", "Voronoi_volume_A3": 14.5}, "guest_off_that_site_A": 0.43, "guest_to_neighbours_A": {"Si": [2.34, 2.42, 2.47, 2.5, 2.6, 2.82], "Ti": [2.56, 2.66, 2.89, 3.04], "C": [3.05, 3.54, 3.72]}, "guest_Voronoi_volume_A3": 13.4, "largest_move_of_the_host_A": 0.46, "guest_Bader_charge_e": -0.57, "guest_Hirshfeld_moment_muB": 0.0, "segregation_energy_eV": -1.51}}, {"form": "in place of Si, 3.2 Å from the plane", "such_places_per_nm2": 1.7, "r²SCAN": {"site_without_the_guest": {"neighbours": "6 Si at a mean 2.68 Å and 5 Ti at a mean 2.76 Å", "Voronoi_volume_A3": 14.2}, "guest_to_neighbours_A": {"Si": [2.3, 2.36, 2.43, 2.47, 2.52, 2.69], "Ti": [2.73, 2.81, 2.81, 2.9, 3.01]}, "guest_Voronoi_volume_A3": 13.0, "largest_move_of_the_host_A": 0.38, "guest_Bader_charge_e": -0.61, "guest_Hirshfeld_moment_muB": 0.0, "segregation_energy_eV": -1.49}}, {"form": "in place of Si, 3.4 Å from the plane (the tightest site)", "such_places_per_nm2": 1.7, "r²SCAN": {"site_without_the_guest": {"neighbours": "7 Si at a mean 2.67 Å and 4 Ti at a mean 2.69 Å", "Voronoi_volume_A3": 13.6}, "guest_off_that_site_A": 0.44, "guest_to_neighbours_A": {"Si": [2.3, 2.35, 2.42, 2.5, 2.51, 2.6], "Ti": [2.77, 2.82, 2.88, 2.93]}, "guest_Voronoi_volume_A3": 13.0, "largest_move_of_the_host_A": 0.34, "guest_Bader_charge_e": -0.47, "guest_Hirshfeld_moment_muB": 0.0, "segregation_energy_eV": -1.23}}], "lowest_form": {"segregation_energy_eV": {"r²SCAN": -2.4, "PBEsol": -2.34, "RPBE": -2.14}, "agreement": "The methods agree on the sign. In r²SCAN, PBEsol and RPBE the interface binds the guest. They span 0.26 eV, or 11% of the largest."}, "cohesion": {"method": "The cell is parted between its two materials by 13 Å of vacuum, with a dipole correction, and relaxed. The change in the work of separation is the guest's energy on the faces less that in its lowest form at the interface (Rice and Wang's measure), so a positive one strengthens it and a negative one embrittles it. This is ideal brittle parting, with no plasticity, and it matters only as far as the guest gathers there. r²SCAN relaxed 6 of the potential's forms on the faces. The two materials stay joined at the cell's second interface.", "lab_check": "This sort missed its lab check, of the sign of a guest's effect on adhesion. With the guest in the lowest form that counted on either face, r²SCAN (in some cases r²SCAN+rVV10) had the right sign in 12 of 13 cases where it lowers a measured adhesion, and in 6 of 11 where it raises one (3 of 11 before we found values on oxides' faces unsound, and stopped counting them). With the guest kept on the wire's face those were 9 of 13 and 9 of 11. Most of the measurements are loose, and a bare face can be far more reactive than a real one.", "doubts": ["Some of these results are doubtful; see the notes after them."], "with_the_guest_on_the_face_of_the_wire": {"form": "in place of Si, 1.0 Å beneath the outermost plane of the face of TiSi2, though open to the vacuum", "r²SCAN": {"site_without_the_guest": {"neighbours": "5 Si at a mean 2.66 Å and 2 Ti at a mean 2.60 Å"}, "guest_off_that_site_A": 0.47, "guest_to_neighbours_A": {"Si": [2.2, 2.3, 2.33, 2.36, 2.37], "Ti": [2.46, 2.82, 2.94]}, "largest_move_of_the_host_A": 1.51, "guest_Bader_charge_e": -0.83, "guest_Hirshfeld_moment_muB": 0.0, "change_in_work_function_eV": 0.12, "segregation_energy_eV": -2.37}, "PBEsol": {"guest_Hirshfeld_moment_muB": 0.0}, "RPBE": {"guest_Hirshfeld_moment_muB": 0.0}, "change_in_work_of_separation_eV_per_guest": {"r²SCAN": 0.03, "PBEsol": 0.22, "RPBE": 0.14}}, "with_the_guest_on_the_face_of_the_other_material": {"form": "1.4 Å beyond the outermost plane of the face of SiC, with one Si site left empty on the other face", "r²SCAN": {"site_without_the_guest": {"neighbours": "5 Si at a mean 2.66 Å and 2 Ti at a mean 2.60 Å"}, "guest_to_neighbours_A": {"C": [2.1], "Si": [2.26, 2.26, 2.26]}, "largest_move_of_the_host_A": 0.29, "guest_Bader_charge_e": -0.18, "guest_Hirshfeld_moment_muB": 1.47, "change_in_work_function_eV": -0.3}, "PBEsol": {"guest_Hirshfeld_moment_muB": 1.33}, "RPBE": {"guest_Hirshfeld_moment_muB": 1.37}}, "notes_on_the_results": {"doubts": ["In r²SCAN, PBEsol and RPBE, on the faces, the cell without the guest is magnetic, and the guest can change its moments."]}}, "structure": {"about": "The lowest form at the interface, relaxed in r²SCAN, in Å, from the guest outwards. The interface is normal to z.", "cell": [[7.115, 4.132, 0.0], [-7.158, 4.132, 0.0], [-0.29, -1.287, 25.18]], "atoms": "Ni 0.00 0.00 0.00; Si -0.39 -1.27 -1.88; Si -0.33 -0.22 2.36; Si -0.20 1.47 -1.88; Si 2.17 -1.21 0.26; Ti -2.24 -1.11 0.54; Si -0.13 -2.61 0.26; Si -0.30 2.75 0.21; Ti 2.15 0.13 -1.90; Si 2.59 1.70 0.15; Si -2.94 1.46 0.09; Ti -2.69 0.10 -1.98; C -0.05 1.52 3.10; C 0.95 -1.41 3.18; Si 1.65 2.09 2.44; C -2.08 -0.87 2.99; Si 2.64 -0.86 2.55; Si 2.18 -2.66 -1.87; Si -1.39 2.72 2.47; Si 2.01 2.86 -1.87; Si 0.57 -3.14 2.55; Si 0.89 0.77 -4.04; Si -3.43 0.39 2.48; Si -1.43 -0.56 -4.07; C 2.97 0.91 3.18; Si -2.45 -2.72 2.52; Ti 0.92 -1.95 -4.00; Ti 4.56 0.04 0.17; Ti -1.46 2.17 -4.05; C -3.10 2.13 3.13; Si 4.48 -1.31 -1.97; Si 4.49 1.60 -1.83; Ti -5.14 0.05 0.42; Si -0.06 1.51 5.00; Si 3.33 -0.56 -4.05; Si 0.95 -1.43 5.04; Si -2.09 -0.85 4.95; Si 0.91 3.59 -4.03; Ti 3.28 2.18 -4.02; Si -3.89 0.79 -4.07; C 1.29 0.34 5.66; Si 2.98 0.92 5.04; C -1.77 0.91 5.60; C -5.16 -0.22 3.02; C -0.75 -2.02 5.63; Si 0.95 -0.57 -6.16; Si -1.51 0.78 -6.18; C 0.27 3.28 5.62; Ti 0.89 2.18 -6.17; C 2.33 -2.62 5.62; Ti -1.45 -1.96 -6.18; Si 4.03 -2.02 5.02; C 6.06 0.32 3.20; C -3.79 -1.42 5.60; Si 5.62 0.79 -4.02; Si 3.26 0.79 -6.17; Si 0.89 -3.34 -6.15; Ti 6.86 0.10 -1.87; C 4.34 -0.26 5.66; Si -5.16 -0.25 4.97; Ti 3.30 -1.95 -6.18; Si -3.82 -0.56 -6.17; Si 1.30 0.33 7.54; Si -1.77 0.91 7.51; Si -0.75 -2.02 7.52; Si 6.05 0.33 5.05; C -0.41 -0.25 8.15; Si 0.26 3.27 7.51; Ti -0.27 0.13 -8.29; Si 2.34 -2.63 7.52; Si 5.71 -0.54 -6.16; Si -3.79 -1.43 7.51; C 1.62 2.12 8.14; C 2.65 -0.87 8.16; Si 2.05 -1.26 -8.30; C -1.45 2.68 8.12; Si 2.11 1.49 -8.29; Si 4.34 -0.26 7.54; Si -0.22 -2.63 -8.34; C 0.63 -3.21 8.13; Si -2.67 -1.24 -8.29; Si -2.61 1.50 -8.30; Si -0.34 2.87 -8.35; C -3.46 0.32 8.16; C -2.43 -2.61 8.14; Ti 4.48 0.09 -8.30; Ti -5.04 0.15 -8.29; Si -0.40 -0.26 10.03; Si 1.64 2.09 10.04; Si 2.65 -0.84 10.07; Si -1.43 2.69 10.01; Si -0.33 -1.27 -10.42; Si 0.63 -3.21 9.99; Si -0.25 1.52 -10.44; Si -3.47 0.31 10.07; Si -2.45 -2.63 10.04; Ti 2.17 0.10 -10.48; C -0.10 1.55 10.64; Ti -2.74 0.15 -10.48; C 0.93 -1.43 10.71; Si 2.02 2.84 -10.33; C -2.06 -0.86 10.70; C 2.98 0.92 10.56; Si -2.70 2.77 -10.48; C -1.06 -3.84 10.63; Si 4.51 1.55 -10.33; Ti -0.31 4.26 -10.60; C 4.02 -2.07 10.71; Si -5.01 1.60 -10.46; C -5.16 -0.23 10.71; Ti -1.72 0.84 12.44; Si 0.96 0.66 -12.58; Si -1.49 -0.38 -12.58; Si 0.56 1.80 12.53; Ti 0.58 -3.15 12.54; Ti 3.27 2.20 -12.44; Si 3.90 -0.26 -12.56; Si -4.42 0.55 -12.58; Si 5.41 0.06 12.50"}, "run_times": ["relaxations with the learned potential PET-MAD, which propose the guest's sites, 3 runs (96 to 119 atoms): 65 to 264 s each on 16 vCPUs (AMD EPYC).", "r²SCAN relaxation, 24 runs (96 to 119 atoms): 104 to 1,964 s each on 8 vCPUs (AMD EPYC, AMD EPYC 9755, Intel Xeon).", "r²SCAN single point, with a search for lower electronic states, in the DFT code, 2 runs (96 to 119 atoms): 496 to 502 s each on 8 vCPUs (AMD EPYC).", "r²SCAN single point, with a search for lower electronic states, in the DFT code (96 atoms): 21 s on one H200.", "PBEsol stresses of the perfect crystal, for its lattice, in the DFT code (6 atoms): 76 s on 16 vCPUs (AMD EPYC).", "PBEsol single point, with a search for lower electronic states, in the DFT code, 4 runs (96 to 119 atoms): 207 to 391 s each on 8 vCPUs (AMD EPYC, Intel Xeon).", "RPBE stresses of the perfect crystal, for its lattice, in the DFT code (6 atoms): 59 s on 16 vCPUs (AMD EPYC).", "RPBE single point, with a search for lower electronic states, in the DFT code, 4 runs (96 to 119 atoms): 223 to 319 s each on 8 vCPUs (AMD EPYC, Intel Xeon).", "r²SCAN single point, with a search for lower electronic states, in the DFT code, 8 runs (119 atoms): 271 to 945 s each on 16 vCPUs (AMD EPYC, Intel Xeon).", "r²SCAN single point, with a search for lower electronic states, in the DFT code, 4 runs (119 atoms): 40 to 80 s each on one H100.", "PBEsol single point, with a search for lower electronic states, in the DFT code (119 atoms): 597 s on 16 vCPUs (AMD EPYC).", "PBEsol single point, with a search for lower electronic states, in the DFT code, 2 runs (119 atoms): 29 to 42 s each on one H100.", "RPBE single point, with a search for lower electronic states, in the DFT code (119 atoms): 628 s on 16 vCPUs (Intel Xeon).", "RPBE single point, with a search for lower electronic states, in the DFT code, 2 runs (119 atoms): 28 to 36 s each on one H100."]}